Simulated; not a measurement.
{"formula": "LaScPd4", "space_group": "Cmcm", "property": "Bader charges", "method": {"name": "r²SCAN, with Bader's analysis of the density", "program": "our DFT code", "known_error": "In our tests on over 100 crystals, our DFT code's and VASP's mean charges of an element differed by 0.01 e in the median, and by about 0.3 e at most, in perchlorates, where our DFT code's match a calculation with all the electrons."}, "notes": ["Sites are numbered by element in the order of the structure's list, and are given only where an element's atoms differ by 0.05 e or more.", "A Bader charge is not an oxidation state: in a salt it's usually smaller, and in an alloy it also counts how the atoms share the space.", "Our own script averages the atoms' charges, and gives any maximum of the density on a bond between two like atoms of a non-metal or metalloid to those atoms.", "Electrons between the atoms, as in an electride, count as an atom's unless the density has a maximum there."], "structure": {"cell": {"a": 4.128, "b": 19.819, "c": 5.605}, "sites": [["La", "4c", 0, 0.2835, 0.25], ["Sc", "4c", 0, 0.5712, 0.25], ["Pd", "4a", 0, 0, 0], ["Pd", "4c", 0, 0.4324, 0.25], ["Pd", "8f", 0, 0.1406, 0.0021]], "relaxed_in": "r²SCAN", "starting_structure": "a calculated one from the Alexandria database"}, "values": {"mean_charges_e": {"La": 1.34, "Sc": 1.65, "Pd": -0.75}, "charges_of_unlike_sites_e": {"Pd1": -0.54, "Pd2": -0.59, "Pd3": -0.93}, "mean_basin_volumes_Å3": {"La": 22.8, "Sc": 10.6, "Pd": 20.3}}, "ground_state": {"method": "r²SCAN", "program": "our DFT code", "energy_above_hull_meV_per_atom": 61, "magnetic_order": "none"}, "run_times": {"this_property": ["Our DFT code, r²SCAN single point with Bader charges (12 atoms, 400 k-points): 14 s on 16 vCPUs (AMD EPYC)."]}}